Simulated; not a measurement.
{"material": "amorphous Ti₀.₈Hf₀.₂O₁.₂₂N₀.₅₂ on GaN", "family": "amorphous insulators on GaN and silicon carbide", "design": {"channel": "GaN", "host": "Ti", "guest": "Hf", "share": 0.2, "nitrogen": 0.3}, "what": "one cell of amorphous Ti₀.₈Hf₀.₂O₁.₂₂N₀.₅₂", "formula": "Hf8Ti31N20O48", "method": "Quenched from the melt with the learned potential PET-MAD, which also gave the vibrations, and relaxed with its cell in r²SCAN (our DFT code). The gap with vibrations is from one snapshot, so its difference from the gap at rest is noisy. A gap is at Γ. It passes over one filled level for every 20 anions, and up to as many empty ones that are spread over fewer than ten atoms. The number of empty levels that are passed over is 0 in r²SCAN, 0 in HSE06, and in dielectric-dependent PBE0 0 at rest and 1 in the snapshot. So those four gaps may not all end on the same level. With no empty level passed over in each, and the same filled ones, the gaps would be 2.50, 3.42, 3.57 and 3.61 eV. Our DFT code is version 0.2.0, and VASP is version 6.6.1, in our patched build r10. PET-MAD gives forces in two ways, as the gradient of its energy and by a quicker direct prediction, which needn't agree with it. This cell was quenched with the gradient, and the glasses in the method's own check against measurements with the direct forces. The optical permittivity is from r²SCAN in VASP.", "check_against_measurements": {"summary": "Barriers for holes were compared with 18 photoemission values from three groups, mostly of simple oxides on GaN. A change of insulator within one group's values was 0.63 eV off, against 1.03 eV for predicting no change, but among the metal oxides alone it was hardly better than predicting no change. Barriers for electrons failed the same check (1.6 eV off, no better than no change), and oxynitrides, the interface's own dipole and the other properties are unchecked.", "properties": {"barrier for holes": {"bar": "missed, with an error in a change of 0.63 eV, where 0.5 was allowed and predicting no change gives 1.03", "least_change_taken_as_resolved": "0.65 eV"}}, "failed": {"barrier for electrons": "an error in a change of 1.63 eV, against a bar of 0.50 and 1.60 for predicting no change"}}, "known_limit": "Against 12 measured cases on GaN and SiC, ten of this method's conduction edges were within about 0.8 eV, as often high as low. MgO's was about 3 eV too low, and that of an oxide of Al and Ti 1.5 eV too high. So a change in the barrier for electrons between insulators was no better than predicting none.", "caveats": ["By our own rule, a cell is partly crystallised if its cations' strongest Bragg peak is over half a perfect crystal's. Glassy ones have 0.15 to 0.4 of it, and some lie between.", "The hybrid's gaps of these glasses can miss those of real films by about 2 eV either way. Silica's is 9.9 eV against a measured 8.9 (Afanas'ev and Stesmans, 2000), and MgO's barriers on GaN are 2.3 eV for holes and 0.1 for electrons, against a measured 1.2 and 2.8 (Supardan and colleagues, 2019)."], "quench_ps": 14.4, "partly_crystallised": false, "density_g_cm3": 4.922, "optical_permittivity_zz": 5.711, "gap_ev": {"r2scan": 2.501, "hse06": 3.416, "dielectric_dependent_pbe0": 3.568, "dielectric_dependent_pbe0_with_vibrations": 3.713}, "cations": {"Hf": {"anions_around": 6.625, "median_bond_angstrom": 2.126}, "Ti": {"anions_around": 5.323, "median_bond_angstrom": 1.955}}, "largest_force_left_ev_angstrom": 0.038, "structure_from_learned_potential": {"lattice_angstrom": [[11.023, 0.0, 0.0], [0.0, 11.023, 0.0], [0.0, 0.0, 11.023]], "sites_fractional": [["Ti", 0.8892, 0.5161, 0.6282], ["Ti", 0.3605, 0.3032, 0.6119], ["Hf", 0.2625, 0.9317, 0.2512], ["Ti", 0.3331, 0.6913, 0.4417], ["N", 0.394, 0.579, 0.7956], ["Ti", 0.4554, 0.4051, 0.3826], ["O", 0.6787, 0.6868, 0.9351], ["Ti", 0.6129, 0.6097, 0.5374], ["N", 0.1901, 0.8176, 0.4011], ["O", 0.4763, 0.8051, 0.0761], ["O", 0.545, 0.0417, 0.0031], ["Ti", 0.1153, 0.1084, 0.397], ["O", 0.6782, 0.8708, 0.6631], ["Ti", 0.191, 0.6096, 0.0543], ["N", 0.0815, 0.031, 0.2493], ["O", 0.9707, 0.9245, 0.0552], ["O", 0.9683, 0.8179, 0.5533], ["O", 0.0447, 0.5706, 0.7047], ["N", 0.7911, 0.6103, 0.529], ["Ti", 0.1431, 0.8365, 0.5625], ["O", 0.8329, 0.5856, 0.7787], ["Ti", 0.5452, 0.749, 0.2249], ["N", 0.4764, 0.3223, 0.7436], ["N", 0.1038, 0.0121, 0.5694], ["O", 0.8162, 0.1243, 0.1987], ["Ti", 0.4118, 0.9326, 0.966], ["Ti", 0.4875, 0.6735, 0.9581], ["Ti", 0.9158, 0.9496, 0.8799], ["O", 0.6212, 0.6366, 0.7072], ["Hf", 0.9247, 0.3208, 0.4345], ["Hf", 0.7196, 0.2929, 0.2129], ["N", 0.472, 0.7543, 0.5666], ["N", 0.9227, 0.1331, 0.4559], ["N", 0.9125, 0.7853, 0.8292], ["N", 0.2801, 0.073, 0.3801], ["O", 0.2841, 0.4055, 0.489], ["Hf", 0.9696, 0.4251, 0.0943], ["O", 0.8999, 0.3705, 0.2589], ["O", 0.7758, 0.412, 0.0842], ["Ti", 0.4426, 0.1126, 0.3852], ["Hf", 0.4722, 0.4321, 0.1077], ["O", 0.6475, 0.7447, 0.4032], ["N", 0.8823, 0.0376, 0.7236], ["O", 0.016, 0.465, 0.511], ["Hf", 0.4937, 0.2038, 0.9068], ["Ti", 0.7511, 0.1095, 0.4244], ["O", 0.3665, 0.0745, 0.857], ["Ti", 0.9921, 0.232, 0.9085], ["O", 0.2662, 0.8834, 0.6884], ["N", 0.2413, 0.676, 0.6003], ["Ti", 0.9352, 0.9942, 0.5668], ["O", 0.1044, 0.2814, 0.3705], ["O", 0.6154, 0.1344, 0.2965], ["O", 0.4681, 0.5722, 0.4236], ["O", 0.573, 0.271, 0.0702], ["Ti", 0.2875, 0.451, 0.8743], ["Ti", 0.371, 0.7424, 0.7084], ["O", 0.5882, 0.4463, 0.5828], ["O", 0.653, 0.8826, 0.205], ["O", 0.1395, 0.4706, 0.9568], ["N", 0.4423, 0.8082, 0.855], ["O", 0.5537, 0.6043, 0.1523], ["O", 0.3686, 0.3344, 0.9669], ["Ti", 0.9988, 0.6419, 0.8575], ["O", 0.5805, 0.4012, 0.2677], ["Ti", 0.9634, 0.0823, 0.1336], ["Ti", 0.7412, 0.758, 0.8002], ["N", 0.4655, 0.2599, 0.4726], ["O", 0.4365, 0.017, 0.2232], ["O", 0.2398, 0.4174, 0.7093], ["O", 0.091, 0.9576, 0.8598], ["O", 0.1039, 0.516, 0.1933], ["Ti", 0.6607, 0.2972, 0.6594], ["O", 0.7813, 0.9392, 0.4549], ["Ti", 0.5905, 0.0249, 0.1667], ["Hf", 0.2083, 0.0547, 0.744], ["O", 0.6956, 0.1375, 0.5831], ["Ti", 0.8396, 0.7562, 0.441], ["N", 0.2655, 0.9426, 0.0547], ["Ti", 0.5358, 0.4892, 0.7634], ["O", 0.642, 0.1667, 0.7985], ["N", 0.2011, 0.5809, 0.395], ["N", 0.1433, 0.7122, 0.925], ["O", 0.1594, 0.7568, 0.1606], ["Ti", 0.1994, 0.4222, 0.3247], ["O", 0.2937, 0.1633, 0.629], ["O", 0.4005, 0.7863, 0.3035], ["Ti", 0.1702, 0.5205, 0.5837], ["O", 0.9155, 0.3753, 0.9046], ["O", 0.6974, 0.3929, 0.7903], ["O", 0.5652, 0.496, 0.9403], ["N", 0.3451, 0.3942, 0.2485], ["Ti", 0.127, 0.8643, 0.0054], ["O", 0.0339, 0.2459, 0.076], ["N", 0.3489, 0.5707, 0.0252], ["Hf", 0.7577, 0.5034, 0.9283], ["O", 0.9214, 0.5844, 0.0043], ["O", 0.5134, 0.9991, 0.4814], ["Ti", 0.717, 0.0281, 0.7359], ["O", 0.829, 0.3588, 0.6045], ["O", 0.1156, 0.1997, 0.8103], ["N", 0.9311, 0.7048, 0.3218], ["Ti", 0.0944, 0.6897, 0.3044], ["O", 0.893, 0.1111, 0.9593], ["O", 0.7363, 0.9255, 0.8719], ["Ti", 0.5915, 0.8644, 0.5168], ["O", 0.7467, 0.2824, 0.3977]]}, "structure_after_r2scan": {"lattice_angstrom": [[10.913, 0.079, -0.061], [0.079, 11.113, 0.057], [-0.061, 0.057, 11.016]], "sites_fractional": [["Ti", 0.8898, 0.514, 0.6309], ["Ti", 0.3604, 0.2998, 0.6095], ["Hf", 0.2677, 0.9313, 0.2496], ["Ti", 0.3351, 0.6925, 0.4405], ["N", 0.389, 0.5766, 0.7915], ["Ti", 0.4573, 0.408, 0.3833], ["O", 0.6788, 0.688, 0.9359], ["Ti", 0.6107, 0.6099, 0.5373], ["N", 0.1934, 0.8172, 0.3992], ["O", 0.4838, 0.8077, 0.0769], ["O", 0.5472, 0.0424, 0.0062], ["Ti", 0.1145, 0.1075, 0.3956], ["O", 0.6721, 0.8715, 0.6656], ["Ti", 0.1901, 0.6083, 0.058], ["N", 0.077, 0.0311, 0.249], ["O", 0.9704, 0.9237, 0.0523], ["O", 0.9698, 0.8182, 0.5528], ["O", 0.0459, 0.5693, 0.7064], ["N", 0.7907, 0.6142, 0.5329], ["Ti", 0.1448, 0.8375, 0.561], ["O", 0.8323, 0.5859, 0.7794], ["Ti", 0.5505, 0.748, 0.2274], ["N", 0.4824, 0.3186, 0.7375], ["N", 0.1054, 0.0107, 0.5668], ["O", 0.8064, 0.1217, 0.183], ["Ti", 0.4141, 0.9338, 0.9669], ["Ti", 0.489, 0.6754, 0.9655], ["Ti", 0.9139, 0.9469, 0.8777], ["O", 0.6155, 0.6354, 0.7089], ["Hf", 0.9245, 0.3198, 0.4377], ["Hf", 0.7212, 0.2918, 0.2122], ["N", 0.47, 0.7538, 0.5637], ["N", 0.9193, 0.132, 0.4555], ["N", 0.9109, 0.7849, 0.825], ["N", 0.2797, 0.0703, 0.3764], ["O", 0.2892, 0.4116, 0.4896], ["Hf", 0.9706, 0.4223, 0.0953], ["O", 0.9017, 0.3633, 0.2596], ["O", 0.7763, 0.4124, 0.085], ["Ti", 0.4424, 0.1132, 0.3832], ["Hf", 0.4722, 0.4329, 0.1064], ["O", 0.6477, 0.746, 0.4028], ["N", 0.8795, 0.0343, 0.7204], ["O", 0.0165, 0.4637, 0.5125], ["Hf", 0.4956, 0.2031, 0.908], ["Ti", 0.744, 0.1134, 0.4323], ["O", 0.37, 0.0734, 0.8554], ["Ti", 0.9959, 0.2333, 0.9082], ["O", 0.2672, 0.8812, 0.6875], ["N", 0.2405, 0.6761, 0.5988], ["Ti", 0.9352, 0.9933, 0.5654], ["O", 0.1072, 0.2798, 0.3763], ["O", 0.6163, 0.1335, 0.301], ["O", 0.4713, 0.5768, 0.417], ["O", 0.5727, 0.2717, 0.0699], ["Ti", 0.2816, 0.4539, 0.8725], ["Ti", 0.3715, 0.7386, 0.7091], ["O", 0.5852, 0.4487, 0.581], ["O", 0.6584, 0.882, 0.2083], ["O", 0.1377, 0.4699, 0.9618], ["N", 0.4374, 0.8061, 0.8585], ["O", 0.5543, 0.6053, 0.1514], ["O", 0.369, 0.3379, 0.9604], ["Ti", 0.9976, 0.6406, 0.8571], ["O", 0.5793, 0.4002, 0.2654], ["Ti", 0.9612, 0.0807, 0.1288], ["Ti", 0.7387, 0.757, 0.7997], ["N", 0.4643, 0.2598, 0.4681], ["O", 0.4419, 0.0164, 0.2249], ["O", 0.2394, 0.4132, 0.7086], ["O", 0.0933, 0.9533, 0.8567], ["O", 0.1016, 0.5162, 0.1961], ["Ti", 0.6575, 0.2963, 0.669], ["O", 0.7768, 0.9407, 0.4589], ["Ti", 0.6002, 0.0253, 0.1684], ["Hf", 0.2109, 0.053, 0.7422], ["O", 0.6896, 0.1412, 0.5894], ["Ti", 0.8378, 0.7584, 0.4419], ["N", 0.2668, 0.9415, 0.0541], ["Ti", 0.5336, 0.4909, 0.7631], ["O", 0.6479, 0.1674, 0.8071], ["N", 0.1989, 0.5831, 0.3966], ["N", 0.1418, 0.7098, 0.9265], ["O", 0.16, 0.756, 0.1597], ["Ti", 0.1975, 0.4243, 0.3274], ["O", 0.2931, 0.1611, 0.6249], ["O", 0.4029, 0.7867, 0.301], ["Ti", 0.1704, 0.5223, 0.583], ["O", 0.917, 0.3763, 0.905], ["O", 0.6978, 0.3955, 0.793], ["O", 0.5642, 0.4995, 0.9404], ["N", 0.3428, 0.3996, 0.2483], ["Ti", 0.1277, 0.8633, 0.003], ["O", 0.0348, 0.2434, 0.0761], ["N", 0.3491, 0.5729, 0.0235], ["Hf", 0.7575, 0.5043, 0.9295], ["O", 0.9217, 0.5825, 0.0047], ["O", 0.5123, 0.0025, 0.487], ["Ti", 0.7132, 0.0279, 0.7364], ["O", 0.83, 0.3597, 0.6051], ["O", 0.1173, 0.1967, 0.8078], ["N", 0.9288, 0.7071, 0.3226], ["Ti", 0.094, 0.6951, 0.3052], ["O", 0.8989, 0.111, 0.9513], ["O", 0.7366, 0.926, 0.8733], ["Ti", 0.5896, 0.865, 0.5163], ["O", 0.7457, 0.282, 0.3985]]}, "run_times": ["r²SCAN and HSE06 on the channel's crystal in our DFT code (4 atoms): 11 s on 16 vCPUs (Intel Xeon).", "melt and quench of the insulator on the channel with PET-MAD, 10 runs (288 atoms): 528 to 2,884 s each on 16 vCPUs (AMD EPYC, Intel Xeon).", "r²SCAN relaxation of the stack in our DFT code, 10 runs (378 atoms): 586 to 856 s each on 16 vCPUs (Intel Xeon).", "melt, quench and vibrations of the glass with PET-MAD, on its energy's gradient, 6 runs (107 atoms): 3,685 to 4,934 s each on 4 vCPUs (AMD EPYC).", "r²SCAN relaxation of the glass in our DFT code, 5 runs (107 atoms): 174 to 924 s each on 16 vCPUs (AMD EPYC, Intel Xeon).", "levels of the glass in our DFT code, once with HSE06 and twice with dielectric-dependent PBE0, 5 runs (107 atoms): 332 to 350 s each on 16 vCPUs (AMD EPYC).", "r²SCAN relaxation of the glass in our DFT code, with no result: 297 s on 16 vCPUs (AMD EPYC)."]}